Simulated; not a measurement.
{"fragment": "Al(CH3)2", "formula": "AlC2H6", "covered_by": "CH2CHCH2*, 3 in the cell, or 3.0 a nm²", "face": "RhAl(110)", "about": "Part of a network of reactions for the thermal atomic layer deposition of RhAl on itself. The slab was cut from the crystal at rev-vdW-DF2's lattice (a = 2.990 Å), and is 6.4 Å thick, with its lowest 50% of atoms held and Al and Rh outermost. In rev-vdW-DF2 it had the lowest surface energy of 8 endings of 5 low-index faces that aren't polar, each in its smallest cell, at chemical potentials midway between those of the film's equilibria with its two neighbouring solids. In rev-vdW-DF2's tests of this slab with Cl, CO and an adatom, a finer k-mesh than the energies' moved an energy of adsorption by up to 0.04 eV (2.3%), a wider cell (where the site was the same) by 0.009 eV (0.5%), and more held layers by 0.06 eV (3.7%), where the percentages are of those energies' mean size.", "method": "Plane-wave PAW DFT in our DFT code. rev-vdW-DF2 made the structures and vibrations, from starts that learned potentials proposed, and r²SCAN+rVV10, optB88-vdW and RPBE are single points on those structures. optB88-vdW is close kin to rev-vdW-DF2, so their agreement shows little. RPBE has no dispersion, so it binds large fragments too weakly, to the slab and to each other. A star marks what is adsorbed. Energies are electronic, with no zero-point energy unless they say so. PET-MAD ran with D3 dispersion. The slab is Al32Rh32, with its lowest 32 atoms held, in a cell of 1.01 nm² by 25 Å, with a dipole correction. Its k-mesh is 2×2 shifted for structures and 3×3 for energies, which are extrapolated from a Gaussian smearing of 0.2 eV. Each energy had a search for lower electronic states. rev-vdW-DF2's also tested for a magnet, and the other methods have spin only where it found one. In a bond or a structure the slab's atoms are marked (s) and the layer's (l), and z is from the slab's highest atom under the layer alone. Atoms count as bonded within 1.22 times the sum of their covalent radii plus 0.1 Å, and hollows of different stacking aren't told apart. Wavenumbers are with the slab held still, so by the reduced mass the stretch of a bond to one of its atoms is too low, by up to about half where that atom is much the lighter. The layer is held still too, so the stretch of a heavy atom's bond to one of its light atoms can be several times too low. The layer's copies are spectators, and whatever the equation names is added to them. Every structure has that same count, which stay whole on the slab but are arranged anew, and its energy is taken against the layer alone, as its own search arranged it, which needn't be the lowest way. What is added can squeeze the spectators into the rest of a small cell, which can cost more than on a wide face at this coverage. Only a metal atom that is added, bare or in a complex, may bond to spectators, and not if one of its ligands is their like. Any other bond to one counts as another species, and so as another step. Whether such a layer would form, or last at a process's temperature, isn't tested here.", "the_layer_alone_in_rev-vdW-DF2": {"copies_by_their_bonds": {"C to 1 Rh (×3)": 3}}, "known_errors": ["Against 9 binding energies of H, O and small molecules on Ru, Rh and Ir, derived from measurements, the mean absolute error was 0.33 eV (29% of the mean size) in rev-vdW-DF2, 0.49 (43%) in r²SCAN+rVV10, 0.33 (29%) in optB88-vdW and 0.29 (25%) in RPBE. In rev-vdW-DF2, all of them were too strong. RPBE's error is mostly that of NH₃ and two alkanes, which it binds too weakly or not at all. In rev-vdW-DF2, 7 differences between them of over 0.2 eV (0.61 on average) were 25% off, and 100% had the right sign. So rev-vdW-DF2 missed our pass mark (0.2 eV and 25%, with differences under 50% off and 85% right in sign). Trends between faces are barely tested. No measured case had a halogen, a precursor or a large ligand, or was on Mo or a compound.", "In all 26 whole reactions that were checked against tabulated enthalpies (of metal halides, carbonyls and RuO₄), all four methods put the way from the gaseous precursor to the film too far uphill, by a mean 1.6 to 1.9 eV a molecule (47% to 57% of the mean size). Their spread doesn't show this error, and how it's shared among the steps is unknown.", "That check is of clean faces. Among spectators only two values were checked, water's binding among O on Ru and CO's barrier to burning among O on Rh (with 0.44 of a layer, against the measured 0.5), and the mean absolute error was 0.18 eV (20% of the mean size) in rev-vdW-DF2, 0.33 (37%) in r²SCAN+rVV10, 0.18 (21%) in optB88-vdW and 0.27 (30%) in RPBE. These are too few for a pass.", "A lower arrangement may exist. A fragment that is no step's reactant has seldom had such a start.", "Of 161 random states and tops on covered faces, a search twice as long from another seed found one lower by over 0.1 eV for 29 (18%), by 1.12 eV at most, and only a higher one for 25. It found one for 1 of the 2 that had none.", "In 14 random cases with no spin in the narrower cells, VASP's r²SCAN+rVV10 gave the saddles' heights over their two ends within 0.008 eV of this program's on average (1.0% of their mean size), and 0.04 eV at worst."], "search": "The learned potential PET-MAD relaxed 72 starts, and then 32 changes to the lowest. Some were set aside, as it broke up (2 starts); a spectator rose out of contact with the slab (1 start). Another learned potential relaxed the lowest again. DFT relaxed 5 of the proposed structures.", "reaction": "Al(solid) + 2 CH4(g) → Al(CH3)2* + H2(g)", "its_energy_eV": {"covered": {"rev-vdW-DF2": -0.23, "r²SCAN+rVV10": -0.31, "optB88-vdW": -0.41, "RPBE": 0.79, "range": "1.20 eV, 276% of their mean size (0.18 eV without RPBE)", "signs": "differ, but only by RPBE's"}, "clean": {"rev-vdW-DF2": -0.13, "r²SCAN+rVV10": -0.23, "optB88-vdW": -0.2, "RPBE": 0.62}}, "rise_from_the_clean_face_eV": {"rev-vdW-DF2": -0.11, "r²SCAN+rVV10": -0.09, "optB88-vdW": -0.21, "RPBE": 0.17, "range": "0.38 eV, 262% of their mean size (0.12 eV without RPBE)", "signs": "differ, but only by RPBE's"}, "in_rev-vdW-DF2": {"bonded": "Al to 2 Al and 2 Rh", "bonded_on_the_clean_face": "Al to 2 Al and 2 Rh; C to 1 Rh", "bonds_to_the_slab_Å": {"Al1–Rh(s)": [2.62, 2.64], "Al1–Al(s)": [3.0, 3.0]}, "own_bonds_Å": {"Al1–C2": 2.0, "C2–H3": 1.11, "C2–H4": 1.11, "C2–H5": 1.1, "Al1–C6": 2.0, "C6–H7": 1.11, "C6–H8": 1.11, "C6–H9": 1.1}, "bader_charge_e": 0.48, "bader_charges_e": {"Al1": 1.99, "C2": -0.68, "H3": -0.02, "H4": -0.02, "H5": -0.04, "C6": -0.68, "H7": -0.02, "H8": -0.02, "H9": -0.04}, "work_function_eV": {"the_layer_alone": 3.93, "with_it": 4.24}, "wavenumbers_cm-1": "90 95 112 123 132 157 222 227 257 529 537 562 580 609 693 1147 1157 1387 1396 1397 1413 2899 2900 2954 2959 3028 3032", "to_the_nearest_spectators_Å": ["H9–H(l) 1.98", "H5–H(l) 2.00", "Al1–H(l) 3.57"], "structure_Å": "Al1 0.00 0.00 2.05; C2 1.28 -0.86 3.31; H3 1.68 -0.09 4.00; H4 0.72 -1.58 3.94; H5 2.14 -1.41 2.90; C6 -1.26 0.92 3.30; H7 -1.75 0.16 3.93; H8 -0.67 1.56 3.98; H9 -2.05 1.54 2.87; Al(s) -1.75 1.23 -0.05; Al(s) 1.74 -1.25 -0.05; Rh(s) -0.82 -1.17 -0.15; Rh(s) 0.83 1.17 -0.16; H(l) -3.31 3.05 2.57; H(l) 4.00 -2.09 2.57; H(l) 2.17 2.79 2.57"}, "run_times": ["a search for a fragment's layers with the learned potential PET-MAD (144 atoms): 6,071 s on 16 vCPUs (AMD EPYC).", "anneals by molecular dynamics, and relaxations with a learned potential, and not DFT (88 atoms): 100 s on one shared H100.", "relaxations with a learned potential, and not DFT, 2 runs (88 to 97 atoms): 2 to 4 s each on one shared H100.", "rev-vdW-DF2 relaxation of a slab in our DFT code, 9 runs (88 to 97 atoms): 49 to 263 s each on 16 vCPUs (AMD EPYC, Intel Xeon).", "rev-vdW-DF2 single point on a slab in our DFT code, with a search for lower electronic states, 3 runs (88 to 97 atoms): 27 to 237 s each on 16 vCPUs (AMD EPYC, Intel Xeon).", "a search for a fragment's poses with the learned potential PET-MAD (73 atoms): 666 s on 16 vCPUs (Intel Xeon).", "a search for a fragment's poses among spectators with the learned potential PET-MAD (97 atoms): 424 s on 16 vCPUs (Intel Xeon).", "r²SCAN+rVV10 single point on a slab in our DFT code, with a search for lower electronic states, 2 runs (88 to 97 atoms): 136 to 221 s each on 16 vCPUs (AMD EPYC, Intel Xeon).", "optB88-vdW single point on a slab in our DFT code, with a search for lower electronic states, 2 runs (88 to 97 atoms): 42 to 46 s each on 16 vCPUs (AMD EPYC).", "RPBE single point on a slab in our DFT code, with a search for lower electronic states, 2 runs (88 to 97 atoms): 27 to 42 s each on 16 vCPUs (AMD EPYC).", "rev-vdW-DF2 force constants of an adsorbate by finite differences in our DFT code, 2 runs (97 atoms): 301 to 481 s each on 16 vCPUs (AMD EPYC, Intel Xeon)."]}